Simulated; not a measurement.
{"formula": "BiSbO4", "space_group": "P2_1/c", "property": "Mössbauer parameters", "of": {"nucleus": "121Sb"}, "method": {"name": "r²SCAN", "program": "dft", "known_error": "In our tests its isomer shifts missed 16 measured ones by 0.5 mm/s on average, and its quadrupole couplings missed 83 measured ones of various elements, three of them Sb's, by 10% in the median."}, "notes": ["The parameters are for atoms at rest. Velocities are for the γ ray of 37.13 keV. The coupling is eQVzz, for the ground level's tabulated quadrupole moment Q of −543 mb (Stone, IAEA, INDC(NDS)-0833, 2021).", "The isomer shift is against InSb, from the density at the nucleus by a straight line that is fitted to the measured shifts of 16 sites. In our tests that line put InSb itself at +0.47 mm/s, and not at zero. How well it ranks similar crystals hasn't been tested.", "Spin–orbit coupling is left out, which can move the gradients at and beside Bi and Sb. In our tests it moved some heavy elements' by next to nothing, and Bi's in Bi₂Se₃ by over half.", "The remaining notes are on the crystal's structure and ground state.", "With spin–orbit coupling a gap in r²SCAN is usually too narrow, so it needn't be nearer the real one than the gap without."], "caution": "The crystal's structure or ground state is in some doubt; see the notes after the results.", "values": {"sites": {"Sb": {"isomer_shift_mm_per_s": 7.57, "quadrupole_coupling_mm_per_s": 6.66, "Vzz_1e21_V_per_m2": -15.2, "asymmetry": 0.16, "Vzz_axis": "towards a neighbouring O"}}}, "structure": {"cell": {"a": 5.947, "b": 5.053, "c": 5.757, "beta": 107.1}, "sites": [["Bi", "2a", 0, 0, 0], ["Sb", "2d", 0.5, 0, 0.5], ["O", "4e", 0.1843, 0.1424, 0.3966], ["O", "4e", 0.3788, 0.7223, 0.6926]], "relaxed_in": "r²SCAN", "starting_structure": "a calculated one from the Alexandria database"}, "ground_state": {"method": "r²SCAN", "program": "dft", "energy_above_hull_meV_per_atom": 89, "magnetic_order": "none"}, "notes_on_the_results": {"notes": ["By Löwdin's projections, Sb's valence shell holds 1.02 s and 1.75 p electrons, of which the p orbital along the axis of Vzz holds 0.58 electrons, and the two across it 0.59 each on average. These counts move charge from anions to cations, so they compare only between sites with like neighbours, and to about 0.03 electron. In our tests an imbalance of under 0.2 electron followed the gradient poorly. In a few test crystals an s electron was worth about −19 mm/s of shift, and a p electron +1.", "The remaining notes are on the crystal's structure and ground state.", "The crystal lies 89 meV per atom above another structure of this formula, a measured one (COD 1558107) in space group C2/c.", "Without spin–orbit coupling, a wide gap in r²SCAN of an oxide of Bi is typically within about 10% of the measured edge of absorption."]}, "run_times": {"this_property": ["r²SCAN single point with electric field gradients (12 atoms, 252 k-points): 13 s on 4 vCPUs (AMD EPYC).", "r²SCAN single point (12 atoms, 252 k-points): 24 s on 4 vCPUs (Intel Xeon).", "Together these used 2.5 vCPU-minutes."]}}